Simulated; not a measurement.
{"formula": "Ba6BiB3S12", "space_group": "P2_1/c", "property": "relaxed structure and ground state", "method": {"name": "RPBE", "program": "dft", "in_general": "The crystal is relaxed with density functional theory in a plane-wave PAW code, using RPBE, a GGA functional, with spin. DFT starts from a learned potential's guess (PET-MAD or PET-OMat) where that lies near the starting structure, and from the starting structure too where the guess goes far. A few collinear magnetic orders are tried wherever a moment survives, and the relaxation keeps the starting symmetry unless such an order lowers it. All this is at 0 K, for perfectly ordered crystals, without zero-point energy, spin–orbit coupling, a Hubbard U or long-range dispersion forces.", "caveats": ["Spin–orbit coupling, which is left out, may narrow this gap. In our tests on 266 insulators with bismuth, pooled over methods from PBE and r²SCAN to hybrids and G₀W₀, it took 0.45 eV off the gap in the median, and up to 1.7."]}, "structure": {"cell": {"a": 13.361, "b": 21.61, "c": 8.811, "beta": 102.69}, "sites": [["Ba", "4e", 0.0127, 0.1542, 0.3506], ["Ba", "4e", 0.105, 0.6332, 0.6683], ["Ba", "4e", 0.2599, 0.0804, 0.0578], ["Ba", "4e", 0.2635, 0.0068, 0.5581], ["Ba", "4e", 0.3737, 0.6402, 0.412], ["Ba", "4e", 0.496, 0.6619, 0.9559], ["Bi", "4e", 0.2559, 0.2535, 0.7298], ["B", "4e", 0.0567, 0.0085, 0.7656], ["B", "4e", 0.2501, 0.7223, 0.0272], ["B", "4e", 0.4755, 0.5268, 0.736], ["S", "4e", 0.0778, 0.0131, 0.2484], ["S", "4e", 0.0945, 0.0855, 0.7078], ["S", "4e", 0.0935, 0.2062, 0.0317], ["S", "4e", 0.1674, 0.7236, 0.3999], ["S", "4e", 0.1584, 0.547, 0.3471], ["S", "4e", 0.215, 0.6402, 0.0291], ["S", "4e", 0.2611, 0.146, 0.3983], ["S", "4e", 0.3448, 0.5539, 0.7346], ["S", "4e", 0.3732, 0.752, 0.6499], ["S", "4e", 0.3895, 0.2072, 0.0783], ["S", "4e", 0.4314, 0.0822, 0.811], ["S", "4e", 0.4879, 0.5531, 0.2088]], "relaxed_in": "RPBE", "starting_structure": "a measured one from the Crystallography Open Database", "before_relaxation": {"space_group": "P2_1/c", "cell": {"a": 12.946, "b": 21.17, "c": 8.421, "beta": 101.69}, "sites": [["Ba", "4e", 0.0121, 0.1581, 0.3697], ["Ba", "4e", 0.1096, 0.6322, 0.659], ["Ba", "4e", 0.2637, 0.0824, 0.0614], ["Ba", "4e", 0.2684, 0.012, 0.5496], ["Ba", "4e", 0.369, 0.6377, 0.4052], ["Ba", "4e", 0.4862, 0.6665, 0.9697], ["Bi", "4e", 0.26, 0.247, 0.738], ["B", "4e", 0.057, 0.0057, 0.7698], ["B", "4e", 0.2371, 0.7207, 0.0279], ["B", "4e", 0.472, 0.5306, 0.7349], ["S", "4e", 0.0785, 0.0187, 0.2383], ["S", "4e", 0.0923, 0.0848, 0.7096], ["S", "4e", 0.1096, 0.2049, 0.0266], ["S", "4e", 0.135, 0.7372, 0.3934], ["S", "4e", 0.1645, 0.5486, 0.3459], ["S", "4e", 0.2303, 0.6353, 0.0316], ["S", "4e", 0.2629, 0.1525, 0.4189], ["S", "4e", 0.3371, 0.5563, 0.7297], ["S", "4e", 0.3468, 0.74, 0.659], ["S", "4e", 0.4086, 0.206, 0.1158], ["S", "4e", 0.4334, 0.0874, 0.8146], ["S", "4e", 0.4934, 0.5497, 0.2036]]}}, "values": {"volume_Å3_per_atom": 28.2, "density_g_per_cm3": 3.88, "formation_energy_eV_per_atom": -1.373, "band_gap_eV": 2.62, "least_direct_gap_eV": 2.62, "magnetic_order": "none"}, "measured": ["The calculation began from the structure of COD 4342933 (Li et al., Inorganic Chemistry, 2015, doi:10.1021/acs.inorgchem.5b00189)."], "notes_on_the_results": {"notes": ["Relaxed Ba₆BiB₃S₁₂: space group P2_1/c, 88 atoms in the primitive cell, 28.20 Å³ per atom, 3.88 g/cm³", "Neighbours: Ba1 and Ba2 have 8 S at 3.20 to 3.70 Å [more S from 4.44 Å]. Ba3 has 9 S at 3.22 to 3.59 Å. Ba4 has 8 S at 3.23 to 3.52 Å. Ba5 has 9 S at 3.20 to 3.57 Å. Ba6 has 7 S at 3.21 to 3.44 Å [1 more S at 3.97 Å]. Bi has 4 S (1 at 2.60, 2 at 2.62 and 1 at 3.35 Å) [BiS₃ trigonal pyramid; 1 more S at 3.74 Å]. B1, B2 and B3 have 3 S at 1.82 to 1.84 Å. S1, S2, S4, S6, S9, S11 and S12 have 1 B at 1.82 to 1.84 Å and 4 Ba at 3.20 to 3.70 Å. S3 and S7 have 1 Bi at 2.62 Å and 4 Ba at 3.24 to 3.49 Å. S5 and S8 have 1 B at 1.84 Å and 5 Ba at 3.37 to 3.59 Å. S10 has 2 Bi at 2.60 and 3.35 Å and 3 Ba (1 at 3.22, 1 at 3.26 and 1 at 3.46 Å). The shortest Ba–B distance is 3.48 Å and Ba–Bi 3.90 Å.", "DFT ends in this structure both from the starting structure and from a learned potential's guess.", "Formation energy: −1.373 eV per atom, from bcc Ba (space group Im-3m), rhombohedral Bi (space group R-3m), α-rhombohedral B (space group R-3m) and orthorhombic S₈ (space group Fddd).", "Magnetism: no moments survive from a start with parallel spins.", "Band gap (RPBE): 2.62 eV, direct, at a point near k = (0.29, 0, 0.38). The valence bands are as high at the zone-boundary point k = (0.5, 0, 0), to within 0.01 eV. Spin–orbit coupling, which is left out, may narrow this gap. In our tests on 266 insulators with bismuth, pooled over methods from PBE and r²SCAN to hybrids and G₀W₀, it took 0.45 eV off the gap in the median, and up to 1.7. Here k is in the reciprocal axes of the conventional cell."]}, "run_times": {"this_calculation": ["The learned potential PET-MAD, first guess at the structure, which DFT may not use (88 atoms): 37 s on 4 vCPUs (AMD EPYC).", "RPBE single point, 3 runs (88 atoms): from 42 s (6 k-points, spin-polarised) to 2.3 min (24 k-points) on 16 vCPUs, summing to 3.9 min.", "RPBE relaxation, 2 runs (88 atoms, 7 steps): 77 s (6 k-points) and 3.9 min (4 k-points) on 16 vCPUs (Intel Xeon).", "RPBE single point with band energies, 3 runs (88 atoms, 6 k-points): from 55 s (bands at 22 k-points) to 1.9 min (bands at 47 k-points) on 16 vCPUs (AMD EPYC), summing to 4.3 min.", "Together these used 3.6 vCPU-hours."]}}